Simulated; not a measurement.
{"conductor": "Ru (hcp)", "boundary": "(11-22)[1-100] symmetric tilt boundary", "disorientation_deg": 65, "guest": "O", "series": ["The resistance that guests add to the (11-22)[1-100] symmetric tilt boundary of Ru (hcp)", "The resistance that O adds to conductors' grain boundaries"], "method": "Landauer transmission at zero bias between two semi-infinite perfect crystals, from plane-wave PAW DFT in our DFT code, in r²SCAN, PBEsol and LAK (the meta-GGA of Lebeda, Aschebrock and Kümmel), all on one structure. The junction's potential comes from a slab of 87 atoms, with about 15 Å or more of each crystal, k-points that span 38 Å or more, a Gaussian smearing of 0.1 eV and no search for lower electronic states. Each crystal's potential comes from a bulk run of its own. The plane waves fade out smoothly around 540 eV in r²SCAN, 510 eV in PBEsol and 570 eV in LAK. The conductance per area, G, is averaged over the electrons' energies at 300 K, with the atoms at rest, and is summed over 632 inequivalent k-points in r²SCAN, which the program refined. With G₁ and G₂ the perfect crystals' ballistic conductances, the specific resistance is 1/G − (1/G₁ + 1/G₂)/2, a formula that takes the arriving electrons' directions to be randomised. 1 fΩ m² is 10⁻¹⁵ Ω m². Those sizes and methods are of the cell with 4.23 guests per nm². The clean boundary has the same cutoffs, in its own repeat.", "structure_found_by": "The clean boundary is flat, ordered and at 0 K. 2,347 trials on interatomic potentials, ranked by the learned potential PET-MAD, proposed its forms. r²SCAN relaxed the best in a periodic bicrystal, whose boundaries are about 13 Å apart, and this is the lowest that ended soundly, or the simplest that ties with it. It was then set between two perfect crystals at r²SCAN's lattice, which were held at the offset of that bicrystal's grains, and r²SCAN relaxed the 20 Å between them again, in a slab with about 7 Å or more of each. At 1.06 guests per nm², a learned potential proposed the guest's sites, r²SCAN relaxed 17 of them, and the lowest sound one was taken. Each denser cell starts from that site in a smaller repeat, with no new search, so it needn't be the lowest form at its coverage, and whether it would form wasn't calculated. Every cell was relaxed as a bicrystal with guests at one of its two boundaries, whose grains could part and slide, and then between perfect crystals as the clean one was. The guests are an ordered array, and not a random one. The dilute guest had no moment over 0.1 μB, so no cell has spin.", "tests": "On 15 ordered grain boundaries in 11 conductors, 25 Å of each crystal in the slab changed the resistance by at most 0.5%. Relaxing a region about 10 Å thicker around each of those boundaries changed its resistance by at most 2%. As a second code, SIESTA with TBtrans repeated 200 of our smaller ordered boundaries in PBEsol, on the same structures and by the same formula. Of those, 95 had a guest, and 183 were drawn at random. It gave no result on 2 more. Our DFT code's whole resistance differed from SIESTA's by a median 1.3%, and by at most 20%. In seven null tests, in which the guest was the host's own atom in a shaken supercell, the resistance came within 1.5% of the clean boundary's, and our margin for a real change is twice that. Without the refined run, what the guests add in the main method moved by a median 0.2% of the clean boundary's resistance, and by at most 3%, in 51 cells of 19 cases. A null test at copper's coherent twin was then 3.6% off, so without that run the margin is 7% at a boundary that reflects under a tenth.", "lab_check": "We found no usable measurement of what a known amount of an impurity adds to a boundary's resistance. On elemental metals' clean boundaries this method missed its lab check, as in earlier studies, since real polycrystals resisted up to several times as much.", "the_dilute_site": {"about": "In r²SCAN, PBEsol and RPBE, on r²SCAN's structures, scaled to each method's lattice, at a fixed length and at 0 K. A negative energy favours the boundary over the guest's lowest site in the bulk. In 20 tests, twice the area moved such an energy by about 0.04 eV on average (3 to 6% of the mean size), and by 0.2 eV at most. The lab check above isn't of these energies.", "sort": "an added atom", "distance_from_the_boundary's_plane_A": 0.0, "segregation_energy_eV": {"r²SCAN": -0.67, "PBEsol": -0.7, "RPBE": -0.59}}, "by_coverage": [{"guests_per_nm2": 1.06, "guests'_spacing_along_their_rows_and_between_those_A": [10.1, 9.3], "doubts": ["Some of these results are doubtful; see the notes after them."], "results": {"r²SCAN": {"specific_resistance_fOhm_m2": 0.467, "conductance_per_fOhm_m2": 0.9418, "perfect_crystal's_ballistic_conductance_per_fOhm_m2": 1.68, "percent_of_channels_reflected": 44.0, "program's_estimate_of_the_k_sum's_error_in_the_conductance_percent": 0.9}, "PBEsol": {"specific_resistance_fOhm_m2": 0.469, "conductance_per_fOhm_m2": 0.9376, "perfect_crystal's_ballistic_conductance_per_fOhm_m2": 1.67, "percent_of_channels_reflected": 43.9, "program's_estimate_of_the_k_sum's_error_in_the_conductance_percent": 0.9}, "LAK": {"specific_resistance_fOhm_m2": 0.468, "conductance_per_fOhm_m2": 0.9418, "perfect_crystal's_ballistic_conductance_per_fOhm_m2": 1.69, "percent_of_channels_reflected": 44.1, "program's_estimate_of_the_k_sum's_error_in_the_conductance_percent": 0.9}}, "clean_boundary's_specific_resistance_fOhm_m2": {"r²SCAN": 0.392, "PBEsol": 0.394, "LAK": 0.394}, "added_resistance_fOhm_m2": {"r²SCAN": 0.075, "PBEsol": 0.075, "LAK": 0.075}, "added_as_percent_of_the_clean": {"r²SCAN": 19, "PBEsol": 19, "LAK": 19}, "agreement": "All 3 methods with a value have it raise the resistance, by 19%.", "in_r²SCAN": {"guest's_neighbours_within_1.25_times_its_shortest_bonds_A": {"Ru": [1.96, 2.02, 2.02, 2.02, 2.02]}, "widening_over_the_clean_boundary_A": 0.05, "grains'_slide_from_the_start_A": 0.0, "largest_change_in_a_distance_under_3.5_A_from_the_start_A": 0.01, "guest's_Bader_charge_e": -1.03}, "notes_on_the_results": {"doubts": ["In r²SCAN and PBEsol and LAK this cell or the clean one lacks the second, refined self-consistent run, so their difference is less sure."]}}, {"guests_per_nm2": 4.23, "guests'_spacing_along_their_rows_and_between_those_A": [4.7, 5.0], "doubts": ["Some of these results are doubtful; see the notes after them."], "results": {"r²SCAN": {"specific_resistance_fOhm_m2": 0.623, "conductance_per_fOhm_m2": 0.8204, "perfect_crystal's_ballistic_conductance_per_fOhm_m2": 1.68, "percent_of_channels_reflected": 51.1, "program's_estimate_of_the_k_sum's_error_in_the_conductance_percent": 0.8}, "PBEsol": {"specific_resistance_fOhm_m2": 0.625, "conductance_per_fOhm_m2": 0.8167, "perfect_crystal's_ballistic_conductance_per_fOhm_m2": 1.67, "percent_of_channels_reflected": 51.0, "program's_estimate_of_the_k_sum's_error_in_the_conductance_percent": 0.7}, "LAK": {"specific_resistance_fOhm_m2": 0.624, "conductance_per_fOhm_m2": 0.8207, "perfect_crystal's_ballistic_conductance_per_fOhm_m2": 1.68, "percent_of_channels_reflected": 51.2, "program's_estimate_of_the_k_sum's_error_in_the_conductance_percent": 0.8}}, "clean_boundary's_specific_resistance_fOhm_m2": {"r²SCAN": 0.392, "PBEsol": 0.394, "LAK": 0.394}, "added_resistance_fOhm_m2": {"r²SCAN": 0.231, "PBEsol": 0.232, "LAK": 0.23}, "added_as_percent_of_the_clean": {"r²SCAN": 59, "PBEsol": 59, "LAK": 59}, "agreement": "All 3 methods with a value have it raise the resistance, by 59%.", "in_r²SCAN": {"guest's_neighbours_within_1.25_times_its_shortest_bonds_A": {"Ru": [1.93, 2.0, 2.0, 2.03, 2.03]}, "widening_over_the_clean_boundary_A": 0.21, "grains'_slide_from_the_start_A": 0.01, "largest_change_in_a_distance_under_3.5_A_from_the_start_A": 0.15, "guest's_Bader_charge_e": -1.03}, "notes_on_the_results": {"doubts": ["In r²SCAN and PBEsol and LAK this cell or the clean one lacks the second, refined self-consistent run, so their difference is less sure."]}}], "the_boundary": {"about": "In r²SCAN, for the clean boundary in the periodic bicrystal. A bond joins atoms within 3.24 Å. An atom is disturbed if its neighbours lie, as a root mean square, over a tenth of the shortest bond from their places in either grain.", "lattice_constants_A": [2.704, 2.704, 4.262], "energy_J_m2": 0.768, "excess_volume_A3_per_A2": 0.13, "repeat's_area_A2": 23.6, "the_boundary's_plane_is": "a mirror", "disturbed_atoms_per_nm2": 25.4, "net_bonds_missing_per_nm2": 8.5, "shortest_distances_A": {"bicrystal": {"Ru–Ru": 2.5}, "bulk": {"Ru–Ru": 2.64}}}, "structure_at_4.23_guests_per_nm2": {"guest's_place_among_the_atoms_between_counted_from_0": 18, "repeat_in_the_plane_A": [[4.6836, 0.0, 0.0], [0.0, 5.0477, 0.0]], "lower_crystal": {"fills_the_heights_below_A": 2.919, "vectors_A": [[4.6836, 0.0, 0.0], [0.0, 5.0477, 0.0], [-2.3418, 0.7243, 1.1417]], "atoms_A": [["Ru", 3.907, 3.427, 5.773], ["Ru", 5.468, 1.627, 6.915]]}, "atoms_between_A": [["Ru", 3.127, 4.505, 3.49], ["Ru", 3.906, 1.982, 3.487], ["Ru", 0.784, 0.187, 4.631], ["Ru", 1.563, 2.708, 4.635], ["Ru", 3.127, 0.908, 5.774], ["Ru", 3.909, 3.436, 5.777], ["Ru", 1.565, 4.145, 6.904], ["Ru", 0.783, 1.628, 6.909], ["Ru", 3.905, 4.893, 8.057], ["Ru", 3.132, 2.364, 8.071], ["Ru", 1.575, 0.565, 9.169], ["Ru", 0.775, 3.097, 9.19], ["Ru", 3.885, 1.279, 10.368], ["Ru", 3.117, 3.802, 10.383], ["Ru", 0.765, 4.615, 11.387], ["Ru", 1.622, 1.897, 11.441], ["Ru", 3.679, 2.598, 12.796], ["Ru", 3.055, 0.14, 12.796], ["O", 0.832, 3.192, 12.796], ["Ru", 1.621, 1.897, 14.151], ["Ru", 0.764, 4.615, 14.204], ["Ru", 3.116, 3.801, 15.209], ["Ru", 3.884, 1.278, 15.224], ["Ru", 0.774, 3.097, 16.402], ["Ru", 1.574, 0.565, 16.423], ["Ru", 3.132, 2.364, 17.522], ["Ru", 3.905, 4.893, 17.535], ["Ru", 0.782, 1.628, 18.683], ["Ru", 1.564, 4.145, 18.688], ["Ru", 3.908, 3.436, 19.815], ["Ru", 3.126, 0.908, 19.819], ["Ru", 1.562, 2.707, 20.957], ["Ru", 0.784, 0.187, 20.961], ["Ru", 3.905, 1.982, 22.105], ["Ru", 3.126, 4.505, 22.102]], "upper_crystal": {"fills_the_heights_above_A": 22.673, "vectors_A": [[-4.6836, 0.0, 0.0], [0.0, -5.0477, 0.0], [2.3418, -0.7243, 1.1417]], "atoms_A": [["Ru", 5.468, 1.627, 18.677], ["Ru", 3.906, 3.427, 19.819]]}}, "run_times": ["r²SCAN relaxation between two leads, in our DFT code (58 atoms): 11 s on one H200.", "r²SCAN relaxation of a bicrystal and its third vector, in our DFT code, 2 runs (176 to 177 atoms): 440 to 927 s each on 32 vCPUs (AMD EPYC 9755, Intel Xeon).", "r²SCAN relaxation between two leads, in our DFT code, 2 runs (59 to 233 atoms): 129 to 549 s each on 32 vCPUs (AMD EPYC, AMD EPYC 9755).", "r²SCAN transmission in our DFT code, 3 runs (86 to 345 atoms): 44 to 730 s each on one H100.", "PBEsol transmission in our DFT code, 3 runs (86 to 345 atoms): 40 to 640 s each on one H100.", "LAK transmission in our DFT code, 2 runs (87 to 345 atoms): 81 to 723 s each on one H100.", "LAK transmission in our DFT code (86 atoms): 782 s on 32 vCPUs (AMD EPYC 9755).", "r²SCAN relaxation of a bicrystal and its third vector, in our DFT code, 2 runs (44 to 45 atoms): 30 to 360 s each on 16 vCPUs (AMD EPYC, Intel Xeon)."]}